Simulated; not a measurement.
{"formula": "TlAg2PO4", "space_group": "I222", "property": "band gap", "method": {"name": "HSE06, without phonons or spin–orbit coupling, but for the values that name the coupling", "program": "dft", "known_error": "In our tests on 80 compounds of Cu or Ag, HSE06 missed the measured gap by 0.35 eV on average, and was usually too narrow."}, "notes": ["The change that spin–orbit coupling makes to the gap is from HSE06 made self-consistent with it.", "Coordinates of k are in the reciprocal axes of the conventional cell."], "structure": {"cell": {"a": 5.569, "b": 5.88, "c": 7.238}, "sites": [["Tl", "2a", 0, 0, 0], ["Ag", "4j", 0, 0.5, 0.285], ["P", "2c", 0, 0, 0.5], ["O", "8k", 0.1612, 0.1532, 0.3772]], "relaxed_in": "r²SCAN", "starting_structure": "a calculated one from the Alexandria database"}, "values": {"band_gap_eV": 2.79, "gap_type": "indirect", "valence_top_at": "zone-boundary point k = (0, 0, 1)", "conduction_bottom_at": "zone-boundary point k = (0.5, 0, 0.5)", "least_direct_gap_eV": 2.99, "least_direct_gap_at": "zone-boundary point k = (0.5, 0, 0.5)", "band_gap_with_spin_orbit_eV": 2.69, "least_direct_gap_with_spin_orbit_eV": 2.89}, "ground_state": {"method": "r²SCAN", "program": "dft", "energy_above_hull_meV_per_atom": 0, "band_gap_eV": 1.82, "band_gap_with_spin_orbit_eV": 1.72, "magnetic_order": "none"}, "run_times": {"this_property": ["HSE06 single point with band energies, 2 runs (8 atoms): 6 s (3×3×3 k-mesh, bands at 2 k-points) and 22 s (108 k-points, bands at 3 k-points) on 16 vCPUs.", "HSE06+SOC single point with band energies (8 atoms, 3×3×3 k-mesh, bands at 2 k-points): 41 s on 16 vCPUs (Intel Xeon).", "Together these used 18 vCPU-minutes."]}}